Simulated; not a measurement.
{"material": "amorphous Si₆₈Mg₃₂ oxide", "family": "silicate glasses and oxynitrides", "design": {"base": "Si", "second": "Mg", "second_percent": 32, "third": null, "third_percent": 0, "fourth": null, "fourth_percent": 0, "nitrogen": 0}, "nominal_atomic_percent": {"Mg": 11.94, "O": 62.69, "Si": 25.37}, "method": "One cell of this glass, which learned potentials quenched from the melt and DFT then relaxed. One cell's values scatter about the glass's. Springs kept the hot anions from pairing. So fast a quench leaves more disorder than a real glass has, and the composition may really crystallise or unmix. VASP then calculated the cells in r²SCAN+rVV10 at one k-point, without spin. A cell counts as relaxed if no force is over 0.15 eV/Å. A learned potential proposes how the ions follow a strain or a field, and directions in which it slides are pinned. That can leave one cell's modulus a fifth too high. The moduli are Voigt's averages, an upper bound. Neighbours are counted within 1.32 times the cation's usual distance to its three nearest anions, and their means are over the cations. The mean bond length averages each kind of bond's median. The formation energy is from the elements' crystals and molecules, whose runs had their own cutoff and k-meshes, with no correction. The electrons' responses are plain r²SCAN's. The spectrum is of independent electrons on a finer mesh, with the empty bands raised by HSE06's shift. Tauc's line is fitted where α is 30,000 to 200,000 per cm, and no gap is given where it ends well below the cells' lowest transitions. The index is at 633 nm, from ε∞ in a finite field, with that spectrum's dispersion.", "check_against_measurements": {"summary": "Against measurements on dense films and bulk glasses of oxides and oxynitrides, this method's mean error, and its root-mean-square error in a change, were: density 1% low and 5% (45 cases); Young's modulus 18% low and 21% (29 cases); index 1% high and 3% (34 cases); dielectric constant κ 3% low and 37% (76 cases); Tauc gap 13% low and 23% (31 cases, and 1 with no value). Over amorphous materials of all sorts, they were 1% high and 2% for 50 bond lengths, and 1% high and 13% for 53 coordination numbers. No formation energy or thermal conductivity was compared.", "properties": {"density": {"bar": "met", "least_change_taken_as_resolved": "12%"}, "Young's modulus": {"bar": "missed, with an error in a change of 21% (23% among films), against a bar of 11% and 64% for predicting no change", "least_change_taken_as_resolved": "26%"}, "refractive index": {"bar": "missed, with an error in a change of 4.1% among films, against a bar of 3.5% and 19% for predicting no change", "least_change_taken_as_resolved": "7%"}, "dielectric constant κ": {"bar": "missed, with an error in a change of 37% (45% among films), against a bar of 15% and 90% for predicting no change", "least_change_taken_as_resolved": "45%"}, "Tauc gap": {"bar": "missed, with an error in a change of 23%, against a bar of 9% and 39% for predicting no change", "least_change_taken_as_resolved": "26%"}, "mean bond length": {"bar": "missed, with an error in a change of 2.7% among films, against a bar of 2% and 22% for predicting no change", "least_change_taken_as_resolved": "4%"}, "mean coordination number": {"bar": "missed, with an error in a change of 13% (15% among films), against a bar of 10% and 69% for predicting no change", "least_change_taken_as_resolved": "17%"}}}, "atoms_in_the_cell": {"Mg": 12, "O": 64, "Si": 26}, "density_g_per_cm3": 2.355, "youngs_modulus_gpa": 73.666, "mean_coordination": 4.079, "mean_bond_length_angstrom": 1.743, "formation_energy_ev_per_atom": -2.933, "static_dielectric_constant": 4.938, "refractive_index": 1.503, "tauc_gap_ev": 5.944, "bulk_modulus_gpa": 48.838, "shear_modulus_gpa": 29.5, "electronic_dielectric_constant": 2.232, "hse06_gap_between_levels_at_gamma_ev": 4.981, "failures": [], "structure_from_the_learned_potential": {"cubic_cell_side_angstrom": 11.332, "positions_angstrom": {"Mg": [[5.516, 1.21, 4.352], [2.227, 7.734, 10.778], [1.621, 7.864, 7.999], [10.025, 5.405, 4.257], [8.523, 8.067, 2.95], [6.895, 5.31, 0.4], [9.127, 7.846, 10.31], [0.61, 3.779, 3.008], [5.241, 7.536, 2.176], [10.217, 9.49, 1.209], [1.694, 8.455, 2.152], [4.057, 8.277, 6.822]], "O": [[1.626, 9.386, 0.472], [11.312, 8.556, 7.072], [6.606, 8.452, 3.201], [3.649, 8.619, 2.639], [1.677, 6.699, 1.036], [1.743, 1.889, 5.684], [10.561, 6.29, 11.155], [11.038, 5.312, 2.338], [8.36, 6.155, 3.544], [5.523, 1.856, 8.606], [7.513, 9.267, 10.1], [2.329, 9.051, 6.421], [10.624, 9.336, 10.599], [10.54, 1.893, 6.826], [7.193, 3.711, 3.419], [8.474, 8.372, 0.902], [5.668, 1.228, 11.128], [1.274, 2.223, 8.186], [1.806, 9.176, 9.365], [3.354, 1.006, 9.872], [5.372, 8.32, 5.572], [3.207, 6.826, 7.744], [11.323, 4.399, 9.259], [8.494, 1.836, 5.227], [7.009, 10.136, 7.682], [2.051, 4.111, 4.196], [7.332, 6.425, 10.126], [1.41, 1.929, 3.109], [8.901, 1.989, 2.54], [0.812, 11.159, 6.969], [10.356, 3.475, 4.154], [1.526, 2.76, 10.628], [7.46, 3.542, 0.78], [6.176, 5.458, 4.957], [6.694, 6.005, 7.504], [6.385, 1.491, 2.311], [2.266, 0.904, 0.938], [7.521, 9.824, 5.134], [10.09, 6.81, 8.655], [5.139, 10.472, 4.029], [0.834, 0.168, 10.266], [5.652, 8.093, 8.671], [5.751, 8.281, 0.487], [4.881, 5.66, 9.377], [5.967, 1.004, 6.142], [4.621, 10.95, 1.577], [10.51, 0.78, 4.247], [11.015, 7.887, 2.043], [6.664, 3.494, 6.763], [8.74, 8.354, 7.033], [10.262, 6.376, 5.921], [6.116, 5.796, 2.197], [9.492, 9.799, 3.09], [1.244, 6.654, 9.505], [8.014, 1.589, 7.781], [7.119, 10.639, 0.957], [0.314, 9.786, 4.715], [2.631, 4.372, 8.792], [0.253, 10.938, 2.271], [5.231, 10.599, 9.46], [3.906, 2.086, 4.094], [9.291, 10.942, 6.619], [2.594, 10.87, 3.205], [4.448, 4.763, 6.887]], "Si": [[3.728, 5.381, 8.195], [8.152, 9.805, 6.607], [1.348, 3.476, 9.175], [6.952, 5.327, 3.53], [7.51, 2.753, 2.138], [5.951, 0.414, 1.147], [4.948, 0.864, 9.722], [4.013, 10.18, 2.857], [6.219, 6.534, 8.962], [6.014, 4.92, 6.474], [11.167, 5.966, 9.634], [7.095, 9.103, 0.397], [2.457, 2.594, 4.387], [0.894, 9.723, 6.244], [0.839, 9.875, 10.444], [9.086, 1.239, 6.635], [0.766, 1.451, 6.863], [10.077, 7.436, 7.052], [6.341, 9.54, 8.99], [1.637, 0.527, 2.346], [6.143, 9.203, 4.545], [6.482, 1.954, 7.275], [0.083, 6.48, 1.318], [1.996, 1.201, 10.715], [9.564, 2.098, 4.031], [10.703, 10.633, 3.681]]}}, "structure_relaxed_by_dft": {"cubic_cell_side_angstrom": 11.299, "positions_angstrom": {"Mg": [[5.505, 1.197, 4.349], [2.236, 7.714, 10.713], [1.619, 7.856, 7.961], [10.015, 5.394, 4.217], [8.484, 8.029, 2.944], [6.885, 5.281, 0.386], [9.107, 7.813, 10.292], [0.608, 3.764, 2.967], [5.2, 7.484, 2.169], [10.184, 9.459, 1.206], [1.695, 8.376, 2.133], [4.068, 8.31, 6.852]], "O": [[1.623, 9.348, 0.473], [11.268, 8.554, 7.059], [6.567, 8.411, 3.194], [3.62, 8.569, 2.653], [1.669, 6.643, 0.981], [1.737, 1.927, 5.647], [10.5, 6.269, 11.096], [10.985, 5.276, 2.293], [8.34, 6.124, 3.523], [5.501, 1.864, 8.601], [7.511, 9.243, 10.085], [2.326, 9.016, 6.393], [10.587, 9.287, 10.568], [10.522, 1.914, 6.826], [7.175, 3.684, 3.417], [8.448, 8.32, 0.915], [5.629, 1.22, 11.119], [1.317, 2.232, 8.16], [1.805, 9.171, 9.323], [3.326, 0.999, 9.834], [5.383, 8.298, 5.597], [3.249, 6.866, 7.825], [11.283, 4.383, 9.206], [8.469, 1.839, 5.222], [7.003, 10.122, 7.669], [2.062, 4.135, 4.134], [7.371, 6.413, 10.102], [1.4, 1.933, 3.088], [8.88, 1.965, 2.532], [0.83, 11.147, 6.939], [10.338, 3.465, 4.139], [1.512, 2.762, 10.616], [7.434, 3.509, 0.772], [6.15, 5.453, 4.935], [6.703, 5.978, 7.485], [6.36, 1.462, 2.328], [2.272, 0.889, 0.937], [7.492, 9.84, 5.1], [10.028, 6.788, 8.597], [5.107, 10.435, 4.028], [0.797, 0.177, 10.254], [5.671, 8.066, 8.656], [5.723, 8.22, 0.474], [4.92, 5.634, 9.387], [5.929, 0.967, 6.148], [4.585, 10.885, 1.574], [10.485, 0.774, 4.248], [10.991, 7.849, 2.023], [6.612, 3.476, 6.719], [8.699, 8.328, 6.953], [10.264, 6.373, 5.868], [6.099, 5.763, 2.176], [9.453, 9.756, 3.083], [1.207, 6.657, 9.446], [7.985, 1.607, 7.773], [7.084, 10.584, 0.972], [0.305, 9.746, 4.698], [2.641, 4.392, 8.825], [0.234, 10.912, 2.253], [5.216, 10.564, 9.445], [3.902, 2.079, 4.051], [9.275, 10.925, 6.608], [2.566, 10.84, 3.219], [4.423, 4.791, 6.886]], "Si": [[3.741, 5.394, 8.224], [8.125, 9.797, 6.574], [1.354, 3.478, 9.16], [6.93, 5.3, 3.513], [7.484, 2.723, 2.134], [5.915, 0.391, 1.161], [4.92, 0.861, 9.704], [3.976, 10.135, 2.865], [6.247, 6.516, 8.946], [5.987, 4.918, 6.451], [11.107, 5.949, 9.573], [7.07, 9.049, 0.407], [2.46, 2.615, 4.349], [0.896, 9.706, 6.222], [0.829, 9.846, 10.414], [9.068, 1.256, 6.637], [0.785, 1.472, 6.838], [10.042, 7.425, 7.007], [6.342, 9.521, 8.977], [1.624, 0.524, 2.339], [6.119, 9.178, 4.538], [6.446, 1.945, 7.262], [0.073, 6.446, 1.277], [1.976, 1.198, 10.687], [9.541, 2.09, 4.023], [10.663, 10.596, 3.669]]}}, "run_times": ["melt and quench on the learned potential PET-MAD-S 1.6, 6 runs (99 to 102 atoms): 3,602 to 6,885 s each on 4 vCPUs (AMD EPYC, Intel Xeon).", "r²SCAN+rVV10 relaxation in VASP, 6 runs (99 to 102 atoms): 209 to 410 s each on 16 vCPUs (AMD EPYC, Intel Xeon).", "r²SCAN response to a field in VASP, 4 runs (99 to 102 atoms): 480 to 950 s each on 16 vCPUs (Intel Xeon).", "r²SCAN+rVV10 force constants in VASP, 4 runs (99 to 102 atoms): 357 to 541 s each on 16 vCPUs (AMD EPYC, Intel Xeon).", "r²SCAN+rVV10 elastic constants in VASP, 6 runs (99 to 102 atoms): 591 to 962 s each on 16 vCPUs (AMD EPYC, Intel Xeon).", "HSE06 levels in VASP, 4 runs (99 to 102 atoms): 97 to 183 s each on 16 vCPUs (AMD EPYC, Intel Xeon).", "r²SCAN optical spectrum in VASP, 4 runs (99 to 102 atoms): 313 to 469 s each on 16 vCPUs (Intel Xeon).", "r²SCAN response to a field in VASP (again, by damped steps, as the Born charges had missed their sum rule) (102 atoms): 2,446 s on 16 vCPUs (AMD EPYC)."]}